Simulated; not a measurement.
{"series": "Ions by the loss of Cp from CoCp(C2H4)ₙ, in the gas", "what_changes": "the number of C2H4 ligands, n", "about": "These values are gathered from the members' own records, and the series may have further members that aren't given here. A pair of members is compared in the methods that have both. The methods disagree on it if two put it in opposite orders, each by more than any stated margin, and it's otherwise too close to tell if one is within that margin. Signs are counted likewise. A percentage is null where the mean size is within the margin. Agreement between methods doesn't show that they're right.", "quantities": [{"quantity": "the threshold at 0 K of dissociative attachment, with the electron on what is lost, in eV", "methods_and_checks": ["A threshold is the least energy that an electron has to bring for the parts at rest, with no barrier or resonance calculated, and a negative one means that the step gives out energy. Single points in PySCF, in a triple-zeta basis with diffuse functions (quadruple zeta for CCSD(T)), on ωB97X-D3(BJ) structures, with a shared spin–orbit shift and, unless the value is vertical, zero-point energy. A member may never have been made. Each ion has the lowest form that any start reached. Other isomers weren't searched for, and may lie lower. Thresholds of attachment aren't checked against measurements."], "members": [{"member": "e⁻ + CoCp → Co + Cp⁻", "note": "ωB97M-V is 0.38 eV from CCSD(T) for this value, so the main value is unsure.", "ωB97M-V": 1.29, "PBE0-D3(BJ)": 1.1, "r²SCAN-D4": 1.18, "B2GP-PLYP-D3(BJ)": 1.15, "CCSD(T)": 1.67}, {"member": "e⁻ + CoCp(C2H4) → Co(C2H4) + Cp⁻", "note": "The methods disagree on the spin of Co(C2H4): the quartet is lower in PBE0-D3(BJ) and B2GP-PLYP-D3(BJ), by up to 0.09 eV. The relaxed Co(C2H4) is taken as the doublet in every method. In the reference determinant of CCSD(T), CoCp(C2H4) is a mixture of spins (⟨S²⟩ is 2.24, against 2.00 for a pure triplet), which makes CCSD(T) and B2GP-PLYP-D3(BJ) less sure. Its own record has more doubts.", "ωB97M-V": 2.18, "PBE0-D3(BJ)": 2.21, "r²SCAN-D4": 2.29, "B2GP-PLYP-D3(BJ)": 2.37, "CCSD(T)": 2.5}, {"member": "e⁻ + CoCp(C2H4)2 → Co(C2H4)2 + Cp⁻", "note": "The double hybrid lies 1.66 eV outside the other functionals' range for this value. Either side may be wrong, as where one determinant describes a species badly. In ωB97M-V, Co(C2H4)2 is a mixture of spins (⟨S²⟩ is 0.93, against 0.75 for a pure doublet), and no energy is corrected for that.", "ωB97M-V": 0.95, "PBE0-D3(BJ)": 0.92, "r²SCAN-D4": 1.27, "B2GP-PLYP-D3(BJ)": 2.94}], "agreement": {"margin": 0.05, "all methods": {"on_each_member's_sign": {"agree": 3, "disagree": 0}, "on_each_pair's_order": {"agree": 1, "disagree": 2}}, "PBE0-D3(BJ) against ωB97M-V": {"on_each_member's_sign": {"agree": 3, "disagree": 0}, "on_each_pair's_order": {"agree": 3, "disagree": 0}, "mean_difference": -0.0633, "mean_absolute_difference_as_percent_of_the_mean_size": 5.7, "mean_absolute_difference_in_changes_between_members_as_percent_of_their_mean_size": 17.9}, "r²SCAN-D4 against ωB97M-V": {"on_each_member's_sign": {"agree": 3, "disagree": 0}, "on_each_pair's_order": {"agree": 2, "disagree": 1}, "mean_difference": 0.107, "mean_absolute_difference_as_percent_of_the_mean_size": 12.2, "mean_absolute_difference_in_changes_between_members_as_percent_of_their_mean_size": 35.0}, "B2GP-PLYP-D3(BJ) against ωB97M-V": {"on_each_member's_sign": {"agree": 3, "disagree": 0}, "on_each_pair's_order": {"agree": 1, "disagree": 2}, "mean_difference": 0.68, "mean_absolute_difference_as_percent_of_the_mean_size": 52.5, "mean_absolute_difference_in_changes_between_members_as_percent_of_their_mean_size": 173.2}, "CCSD(T) against ωB97M-V": {"on_each_member's_sign": {"agree": 2, "disagree": 0}, "on_each_pair's_order": {"agree": 1, "disagree": 0}, "mean_difference": 0.35, "mean_absolute_difference_as_percent_of_the_mean_size": 20.2, "mean_absolute_difference_in_changes_between_members_as_percent_of_their_mean_size": 6.7}}}, {"quantity": "the threshold at 0 K of dissociative ionisation, in eV", "methods_and_checks": ["A threshold is the least energy that an electron has to bring for the parts at rest, with no barrier or resonance calculated, and a negative one means that the step gives out energy. Single points in PySCF, in a triple-zeta basis with diffuse functions (quadruple zeta for CCSD(T)), on ωB97X-D3(BJ) structures, with a shared spin–orbit shift and, unless the value is vertical, zero-point energy. A member may never have been made. Each ion has the lowest form that any start reached. Other isomers weren't searched for, and may lie lower. The check that follows covers only the members that are marked as within it. On 16 measured thresholds of dissociative ionisation (of halomethanes, three hydrides and three carbonyls), ωB97M-V is off by a mean of 0.25 eV (2.1%), which passes the limit of 3% that was set beforehand, as do its trends."], "members": [{"member": "e⁻ + CoCp → Co⁺ + Cp + 2 e⁻", "note": "ωB97M-V is 0.55 eV from CCSD(T) for this value, so the main value is unsure. CCSD(T) is unsure, since its triples move it by 0.67 eV for this value.", "ωB97M-V": 10.33, "PBE0-D3(BJ)": 10.45, "r²SCAN-D4": 10.84, "B2GP-PLYP-D3(BJ)": 10.41, "CCSD(T)": 10.88}, {"member": "e⁻ + CoCp(C2H4) → Co(C2H4)⁺ + Cp + 2 e⁻", "note": "ωB97M-V is 0.56 eV from CCSD(T) for this value, so the main value is unsure. In the reference determinant of CCSD(T), CoCp(C2H4) is a mixture of spins (⟨S²⟩ is 2.24, against 2.00 for a pure triplet), which makes CCSD(T) and B2GP-PLYP-D3(BJ) less sure. Its own record has more doubts.", "ωB97M-V": 9.96, "PBE0-D3(BJ)": 10.03, "r²SCAN-D4": 10.38, "B2GP-PLYP-D3(BJ)": 9.61, "CCSD(T)": 10.52}, {"member": "e⁻ + CoCp(C2H4)2 → Co(C2H4)2⁺ + Cp + 2 e⁻", "ωB97M-V": 8.58, "PBE0-D3(BJ)": 8.58, "r²SCAN-D4": 9.26, "B2GP-PLYP-D3(BJ)": 9.83}], "agreement": {"margin": 0.05, "all methods": {"on_each_member's_sign": {"agree": 3, "disagree": 0}, "on_each_pair's_order": {"agree": 2, "disagree": 1}}, "PBE0-D3(BJ) against ωB97M-V": {"on_each_member's_sign": {"agree": 3, "disagree": 0}, "on_each_pair's_order": {"agree": 3, "disagree": 0}, "mean_difference": 0.0633, "mean_absolute_difference_as_percent_of_the_mean_size": 0.7, "mean_absolute_difference_in_changes_between_members_as_percent_of_their_mean_size": 6.9}, "r²SCAN-D4 against ωB97M-V": {"on_each_member's_sign": {"agree": 3, "disagree": 0}, "on_each_pair's_order": {"agree": 3, "disagree": 0}, "mean_difference": 0.537, "mean_absolute_difference_as_percent_of_the_mean_size": 5.6, "mean_absolute_difference_in_changes_between_members_as_percent_of_their_mean_size": 14.9}, "B2GP-PLYP-D3(BJ) against ωB97M-V": {"on_each_member's_sign": {"agree": 3, "disagree": 0}, "on_each_pair's_order": {"agree": 2, "disagree": 1}, "mean_difference": 0.327, "mean_absolute_difference_as_percent_of_the_mean_size": 5.8, "mean_absolute_difference_in_changes_between_members_as_percent_of_their_mean_size": 91.4}, "CCSD(T) against ωB97M-V": {"on_each_member's_sign": {"agree": 2, "disagree": 0}, "on_each_pair's_order": {"agree": 1, "disagree": 0}, "mean_difference": 0.555, "mean_absolute_difference_as_percent_of_the_mean_size": 5.5, "mean_absolute_difference_in_changes_between_members_as_percent_of_their_mean_size": 2.7}}}, {"quantity": "the threshold at 0 K of dissociative attachment, with the electron on what remains, in eV", "methods_and_checks": ["A threshold is the least energy that an electron has to bring for the parts at rest, with no barrier or resonance calculated, and a negative one means that the step gives out energy. Single points in PySCF, in a triple-zeta basis with diffuse functions (quadruple zeta for CCSD(T)), on ωB97X-D3(BJ) structures, with a shared spin–orbit shift and, unless the value is vertical, zero-point energy. A member may never have been made. Each ion has the lowest form that any start reached. Other isomers weren't searched for, and may lie lower. Thresholds of attachment aren't checked against measurements."], "members": [{"member": "e⁻ + CoCp → Co⁻ + Cp", "ωB97M-V": 2.08, "PBE0-D3(BJ)": 1.96, "r²SCAN-D4": 1.96, "B2GP-PLYP-D3(BJ)": 2.12, "CCSD(T)": 2.42}, {"member": "e⁻ + CoCp(C2H4) → Co(C2H4)⁻ + Cp", "note": "The methods disagree on the spin of Co(C2H4)⁻: the singlet is lower in B2GP-PLYP-D3(BJ), by up to 0.16 eV. The relaxed Co(C2H4)⁻ is taken as the triplet in every method. In the reference determinant of CCSD(T), CoCp(C2H4) is a mixture of spins (⟨S²⟩ is 2.24, against 2.00 for a pure triplet), which makes CCSD(T) and B2GP-PLYP-D3(BJ) less sure. Its own record has more doubts.", "ωB97M-V": 3.59, "PBE0-D3(BJ)": 3.49, "r²SCAN-D4": 3.46, "B2GP-PLYP-D3(BJ)": 3.78, "CCSD(T)": 3.76}, {"member": "e⁻ + CoCp(C2H4)2 → Co(C2H4)2⁻ + Cp", "note": "The double hybrid lies 1.43 eV outside the other functionals' range for this value. Either side may be wrong, as where one determinant describes a species badly. In the reference determinant of B2GP-PLYP-D3(BJ), Co(C2H4)2⁻ is a mixture of spins (⟨S²⟩ is 2.34, against 2.00 for a pure triplet), which makes B2GP-PLYP-D3(BJ) less sure.", "ωB97M-V": 2.47, "PBE0-D3(BJ)": 2.27, "r²SCAN-D4": 2.6, "B2GP-PLYP-D3(BJ)": 4.03}], "agreement": {"margin": 0.05, "all methods": {"on_each_member's_sign": {"agree": 3, "disagree": 0}, "on_each_pair's_order": {"agree": 2, "disagree": 1}}, "PBE0-D3(BJ) against ωB97M-V": {"on_each_member's_sign": {"agree": 3, "disagree": 0}, "on_each_pair's_order": {"agree": 3, "disagree": 0}, "mean_difference": -0.14, "mean_absolute_difference_as_percent_of_the_mean_size": 5.2, "mean_absolute_difference_in_changes_between_members_as_percent_of_their_mean_size": 6.6}, "r²SCAN-D4 against ωB97M-V": {"on_each_member's_sign": {"agree": 3, "disagree": 0}, "on_each_pair's_order": {"agree": 3, "disagree": 0}, "mean_difference": -0.04, "mean_absolute_difference_as_percent_of_the_mean_size": 4.7, "mean_absolute_difference_in_changes_between_members_as_percent_of_their_mean_size": 17.2}, "B2GP-PLYP-D3(BJ) against ωB97M-V": {"on_each_member's_sign": {"agree": 3, "disagree": 0}, "on_each_pair's_order": {"agree": 2, "disagree": 1}, "mean_difference": 0.597, "mean_absolute_difference_as_percent_of_the_mean_size": 22.0, "mean_absolute_difference_in_changes_between_members_as_percent_of_their_mean_size": 100.7}, "CCSD(T) against ωB97M-V": {"on_each_member's_sign": {"agree": 2, "disagree": 0}, "on_each_pair's_order": {"agree": 1, "disagree": 0}, "mean_difference": 0.255, "mean_absolute_difference_as_percent_of_the_mean_size": 9.0, "mean_absolute_difference_in_changes_between_members_as_percent_of_their_mean_size": 11.3}}}]}